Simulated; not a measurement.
{"formula": "CaAgCrF6", "space_group": "P-31c", "property": "band gap", "method": {"name": "HSE06, without phonons or spin–orbit coupling", "program": "dft", "known_error": "In our tests on 44 magnetic insulators of 3d metals, HSE06 missed the measured gap, mostly an edge of absorption, by 0.7 eV on average, and was usually too wide."}, "notes": ["The least direct gap is taken within one spin.", "HSE06's band edges were sought on its k-mesh, at points where the ground state's bands lie at or near their edges, and where its own levels pointed to a narrower gap. So a place that symmetry doesn't fix is usually taken from those bands, and is only rough.", "Excitations within a partly filled d shell can absorb light far below this gap.", "Coordinates of k are in the reciprocal axes of the conventional cell.", "The remaining notes are on the crystal's structure and ground state.", "r²SCAN+U can choose the wrong magnetic order, or give one to a crystal that really has none."], "caution": "The crystal's structure or ground state is in some doubt; see the notes after the results.", "structure": {"cell": {"a": 5.682, "c": 9.343}, "sites": [["Ag", "2b", 0, 0, 0], ["Ca", "2c", "1/3", "2/3", 0.25], ["Cr", "2d", "2/3", "1/3", 0.25], ["F", "12i", 0.0453, 0.3896, 0.6376]], "relaxed_in": "r²SCAN+U (U = 1 eV on Cr)", "starting_structure": "a calculated one from the Alexandria database"}, "values": {"band_gap_eV": 5.01, "gap_type": "indirect", "valence_top_at": "Γ", "conduction_bottom_at": "near k = (0.66, −0.33, 0.35)", "least_direct_gap_eV": 5.07, "least_direct_gap_at": "near k = (0.66, −0.33, 0.35)", "sizes_of_the_largest_moments_within_atomic_spheres_μB": {"Cr": 2.44}}, "ground_state": {"method": "r²SCAN+U", "program": "dft", "energy_above_hull_meV_per_atom": 50, "band_gap_eV": 3.32, "magnetic_order": "ferromagnetic", "kind_of_order_is_decided_in_this_method": false}, "notes_on_the_results": {"notes": ["Both edges belong to the majority spin.", "The remaining notes are on the crystal's structure and ground state.", "The magnetic order is undecided, since the lowest states are too close to rank with confidence.", "The gap depends on the order: in r²SCAN+U and on the same k-points, another state, with opposed spins and no net moment, has a gap that is 0.22 eV wider."]}, "run_times": {"this_property": ["HSE06 single point with band energies (18 atoms, 32 k-points, bands at 3 k-points, spin-polarised): 63 s on 16 vCPUs (AMD EPYC)."]}}